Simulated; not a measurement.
{"formula": "CuHgF4", "space_group": "I4/mcm", "property": "band gap", "method": {"name": "HSE06, without phonons or spin–orbit coupling, but for the values that name the coupling", "program": "dft", "known_error": "In our tests on 44 magnetic insulators of 3d metals, HSE06 missed the measured gap, mostly an edge of absorption, by 0.7 eV on average, and was usually too wide."}, "notes": ["Whether the gap is direct is judged in the zone of the magnetic cell, which is twice as large as the crystal's primitive cell and folds its bands.", "Excitations within a partly filled d shell can absorb light far below this gap.", "That is with the moments along c, and is only an estimate, since a magnet's band edges may be other states in the two methods.", "The remaining notes are on the crystal's structure and ground state.", "r²SCAN can choose the wrong magnetic order, or give one to a crystal that really has none."], "values": {"band_gap_eV": 3.78, "gap_type": "indirect", "least_direct_gap_eV": 3.86, "band_gap_with_spin_orbit_eV": 3.77, "sizes_of_the_largest_moments_within_atomic_spheres_μB": {"Cu": 0.81}}, "structure": {"cell": {"a": 5.441, "c": 10.43}, "sites": [["Cu", "4d", 0, 0.5, 0], ["Hg", "4a", 0, 0, 0.25], ["F", "16l", 0.178, 0.678, 0.1252]], "relaxed_in": "r²SCAN", "starting_structure": "a calculated one, made by putting other elements into a structure from the Materials Project or the Crystallography Open Database and relaxing it with the learned potential PET-OMat"}, "ground_state": {"method": "r²SCAN", "program": "dft", "energy_above_hull_meV_per_atom": 0, "band_gap_eV": 1.78, "band_gap_with_spin_orbit_eV": 1.77, "magnetic_order": "antiferromagnetic"}, "notes_on_the_results": {"notes": ["The gap with spin–orbit coupling is HSE06's, less the 0.01 eV that the coupling takes from the gap in r²SCAN on this structure."]}, "run_times": {"this_property": ["HSE06 single point with band energies (24 atoms, 32 k-points, bands at 1 k-point, spin-polarised): 90 s on 16 vCPUs (Intel Xeon)."]}}